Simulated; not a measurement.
{"formula": "Cs6PbCl8", "space_group": "R-3", "property": "effective masses", "method": {"name": "r²SCAN+rVV10 without spin–orbit coupling or phonons, as the bare bands' conductivity masses, averaged over each edge's carriers at 300 K", "program": "The DFT code and BoltzTraP2 26.3.1"}, "notes": ["A carrier's mass is the harmonic mean over directions.", "The distance to the next band is the least at one k-point, among the states within 0.1 eV of the edge.", "A density-of-states mass gives the effective density of states at 300 K, and can lie under the conductivity mass where a band isn't parabolic.", "Spin–orbit coupling on its heavy atoms can change the masses markedly.", "Values are capped at 50 mₑ. A heavier mass is only rough, and the interpolation's noise can make it far too light.", "Coordinates of k are in the reciprocal axes of the conventional cell.", "The remaining notes are on the crystal's structure and ground state.", "Without spin–orbit coupling, the gap in r²SCAN+rVV10 of a halide of Tl or Pb is typically about 10% too narrow.", "With spin–orbit coupling a gap in r²SCAN+rVV10 is usually too narrow, so it needn't be nearer the real one than the gap without."], "caution": "Some of these results are doubtful; see the notes after them.", "structure": {"cell": {"a": 9.92, "c": 20.004}, "sites": [["Cs", "18f", 0.0168, 0.4079, 0.9174], ["Pb", "3a", 0, 0, 0], ["Cl", "6c", 0, 0, 0.3437], ["Cl", "18f", 0.0081, 0.2465, 0.0811]], "relaxed_in": "r²SCAN+rVV10", "starting_structure": "a calculated one from the Alexandria database"}, "values": {"electron_mass_mₑ": 2.7, "electron_masses_by_direction_mₑ": {"in the ab plane": 2.0, "along c": 8.5}, "electron_density_of_states_mass_mₑ": 4.9, "effective_density_of_conduction_states_at_300_K_per_cm3": 2.7e+20, "conduction_bottom_at": "near k = (0, 0, 1.2)", "distance_to_the_next_conduction_band_eV": 0.05, "hole_mass_mₑ": 15, "hole_masses_by_direction_mₑ": {"in the ab plane": 11, "along c": "over 50"}, "hole_density_of_states_mass_mₑ": 11, "effective_density_of_valence_states_at_300_K_per_cm3": 8.6e+20, "valence_top_at": "near k = (0, 0, 1.2)", "distance_to_the_next_valence_band_eV": 0.44}, "ground_state": {"method": "r²SCAN+rVV10", "program": "dft", "energy_above_hull_meV_per_atom": 29, "magnetic_order": "none"}, "notes_on_the_results": {"notes": ["Holes, whose edge lies at a point near k = (0, 0, 1.2): 11.0 mₑ in the ab plane and 75 along c, with a harmonic mean of 15.4. Their density-of-states mass, with all bands and valleys, is 10.6 mₑ. At the edge's own wavevector, the next band lies 0.49 eV lower. Among the states within 0.1 eV of the edge, that vertical distance falls to about 0.44 eV."], "on_the_method": {"known_error": "We have no test on bands as narrow as its holes', whose masses depend strongly on the functional, and whose real carriers often hop as small polarons."}}, "run_times": {"this_property": ["r²SCAN+rVV10 single point with band energies, 6 runs (15 atoms, 3×3×3 k-mesh): from 10 s (bands at 18 k-points) to 51 s (bands at 263 k-points) on 16 vCPUs (Intel Xeon), summing to 3.1 min.", "r²SCAN+rVV10 single point with band energies (15 atoms, 3×3×3 k-mesh, bands at 2 k-points): 11 s on 4 vCPUs (Intel Xeon).", "BoltzTraP2, band interpolation and Boltzmann transport (15 atoms, 7 bands, 546 irreducible k-points): 8 s on 4 vCPUs (AMD EPYC).", "Together these used 51 vCPU-minutes."]}}